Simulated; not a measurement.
{"formula": "Sc5Ga3", "space_group": "P6_3/mcm", "property": "magnetic order and moments", "units": {"net spin moment": "μB per formula unit"}, "notes": ["A ground state's magnetic order is among collinear orders.", "A ground state's net spin moment is of the spins alone.", "A hybrid's magnetic order is among a few collinear orders from r²SCAN's search.", "The starting structure is a calculated one from the Materials Project, with 16 atoms in the primitive cell.", "Each ground state has the lowest of a few collinear magnetic orders, which needn't be the real crystal's.", "A method without structure_from relaxed the crystal itself. Its time sums all of its runs on this crystal, with any search of magnetic orders. A method with structure_from starts from that ground state, whose runs its time leaves out, and so does one with relaxed_again_from, which then relaxes the crystal by its own method. Runs on elements and free atoms, which many crystals share, are mostly left out too. Machines differ, so like runs' times can differ severalfold. K-points are counted before symmetry."], "calculated": {"the local density approximation": [{"method": "LDA", "program": "our DFT code", "values": {"magnetic order": "none", "net spin moment": 0.0}, "vCPU_hours": 0.85, "longest_run": "Our DFT code, LDA single point (16 atoms, 150 k-points, spin-polarised, light settings): 53 s on 4 vCPUs (Intel Xeon)"}], "GGAs": [{"method": "AM05", "program": "VASP 6.6.1", "values": {"magnetic order": "none", "net spin moment": 0.0}}, {"method": "BLYP", "program": "our DFT code", "values": {"magnetic order": "none", "net spin moment": 0.0}, "vCPU_hours": 1.5, "longest_run": "Our DFT code, BLYP single point (32 atoms, 108 k-points, spin-polarised, light settings): 51 s on 16 vCPUs (Intel Xeon)"}, {"method": "PBE", "program": "VASP 6.6.1", "values": {"magnetic order": "none", "net spin moment": 0.0}}, {"method": "PBE", "program": "our DFT code", "values": {"magnetic order": "none", "net spin moment": 0.0}, "vCPU_hours": 1.8, "longest_run": "Our DFT code, PBE single point (32 atoms, 108 k-points, spin-polarised, light settings): 2.4 min on 16 vCPUs (AMD EPYC)"}, {"method": "PBEsol", "program": "our DFT code", "values": {"magnetic order": "none", "net spin moment": 0.0}, "vCPU_hours": 1.3, "longest_run": "Our DFT code, PBEsol single point (32 atoms, 108 k-points, spin-polarised, light settings): 76 s on 16 vCPUs (Intel Xeon)"}, {"method": "PBEsol", "program": "VASP 6.6.1", "values": {"magnetic order": "none", "net spin moment": 0.0}}, {"method": "revPBE", "program": "our DFT code", "values": {"magnetic order": "none", "net spin moment": 0.0}, "vCPU_hours": 1.8, "longest_run": "Our DFT code, revPBE single point (32 atoms, 108 k-points, spin-polarised, light settings): 97 s on 16 vCPUs (Intel Xeon)"}, {"method": "RPBE", "program": "our DFT code", "values": {"magnetic order": "none", "net spin moment": 0.0}, "vCPU_hours": 1.3, "longest_run": "Our DFT code, RPBE single point (16 atoms, 150 k-points, spin-polarised, light settings): 43 s on 4 vCPUs (Intel Xeon)"}], "GGAs with dispersion forces": [{"method": "BEEF-vdW", "program": "VASP 6.6.1", "values": {"magnetic order": "none", "net spin moment": 0.0}}, {"method": "optB86b-vdW", "program": "VASP 6.6.1", "values": {"magnetic order": "none", "net spin moment": 0.0}}, {"method": "optB88-vdW", "program": "VASP 6.6.1", "values": {"magnetic order": "none", "net spin moment": 0.0}}, {"method": "PBE+D3", "program": "our DFT code", "values": {"magnetic order": "none", "net spin moment": 0.0}, "vCPU_hours": 1.8, "longest_run": "Our DFT code, PBE+D3 single point (32 atoms, 108 k-points, spin-polarised, light settings): 2.0 min on 16 vCPUs (Intel Xeon)"}, {"method": "rev-vdW-DF2", "program": "VASP 6.6.1", "values": {"magnetic order": "none", "net spin moment": 0.0}}, {"method": "revPBE+D3", "program": "our DFT code", "values": {"magnetic order": "none", "net spin moment": 0.0}, "vCPU_hours": 1.5, "longest_run": "Our DFT code, revPBE+D3 single point (16 atoms, 150 k-points, spin-polarised, light settings): 61 s on 4 vCPUs (AMD EPYC)"}, {"method": "rVV10", "program": "VASP 6.6.1", "values": {"magnetic order": "none", "net spin moment": 0.0}}, {"method": "vdW-DF-cx", "program": "VASP 6.6.1", "values": {"magnetic order": "none", "net spin moment": 0.0}}, {"method": "vdW-DF2", "program": "VASP 6.6.1", "values": {"magnetic order": "none", "net spin moment": 0.0}}, {"method": "vdW-DF3-opt2", "program": "VASP 6.6.1", "values": {"magnetic order": "none", "net spin moment": 0.0}}], "meta-GGAs": [{"method": "LAK", "program": "VASP 6.6.1", "values": {"magnetic order": "none", "net spin moment": 0.0}}, {"method": "MS2", "program": "VASP 6.6.1", "values": {"magnetic order": "none", "net spin moment": 0.0}}, {"method": "revTPSS", "program": "VASP 6.6.1", "values": {"magnetic order": "none", "net spin moment": 0.0}}, {"method": "r²SCAN", "program": "our DFT code", "values": {"magnetic order": "none", "net spin moment": 0.0}, "vCPU_hours": 2.5, "longest_run": "Our DFT code, r²SCAN single point (32 atoms, 108 k-points, spin-polarised, light settings): 81 s on 16 vCPUs (AMD EPYC)"}, {"method": "r²SCAN", "program": "VASP 6.6.1", "values": {"magnetic order": "none", "net spin moment": 0.0}}, {"method": "r²SCAN", "program": "ABINIT 10.8.3", "values": {"magnetic order": "none", "net spin moment": 0.0}}, {"method": "r²SCAN+D3", "program": "our DFT code", "values": {"magnetic order": "none", "net spin moment": 0.0}, "vCPU_hours": 2.5, "longest_run": "Our DFT code, r²SCAN+D3 single point (32 atoms, 108 k-points, spin-polarised, light settings): 1.8 min on 16 vCPUs (Intel Xeon)"}, {"method": "r²SCAN+D4", "program": "our DFT code", "values": {"magnetic order": "none", "net spin moment": 0.0}, "vCPU_hours": 2.8, "longest_run": "Our DFT code, r²SCAN+D4 single point (32 atoms, 108 k-points, spin-polarised, light settings): 1.9 min on 16 vCPUs (Intel Xeon)"}, {"method": "r²SCAN+rVV10", "program": "our DFT code", "values": {"magnetic order": "none", "net spin moment": 0.0}, "vCPU_hours": 3.2, "longest_run": "Our DFT code, r²SCAN+rVV10 single point (32 atoms, 108 k-points, spin-polarised, light settings): 2.5 min on 16 vCPUs (Intel Xeon)"}, {"method": "SCAN", "program": "VASP 6.6.1", "qualified_as": {"magnetic order": "undecided"}, "values": {"magnetic order": "ferromagnetic", "net spin moment": 0.45}}], "hybrid functionals": [{"method": "B3LYP", "program": "our DFT code", "values": {"magnetic order": "none", "net spin moment": 0.0}, "vCPU_hours": 5.5, "longest_run": "Our DFT code, B3LYP relaxation (16 atoms, 45 k-points, 13 steps): 5.5 min on 16 vCPUs (AMD EPYC)"}, {"method": "HSE06", "program": "our DFT code", "values": {"magnetic order": "none", "net spin moment": 0.0}, "vCPU_hours": 4.4, "longest_run": "Our DFT code, HSE06 relaxation (16 atoms, 45 k-points, 7 steps): 7.0 min on 16 vCPUs (AMD EPYC)"}, {"method": "HSE06", "program": "VASP 6.6.1", "values": {"magnetic order": "none", "net spin moment": 0.0}}, {"method": "HSE06+D3", "program": "our DFT code", "values": {"magnetic order": "none", "net spin moment": 0.0}, "vCPU_hours": 4.4, "longest_run": "Our DFT code, HSE06+D3 relaxation (16 atoms, 45 k-points, 6 steps): 4.6 min on 16 vCPUs (AMD EPYC)"}, {"method": "HSEsol", "program": "our DFT code", "values": {"magnetic order": "none", "net spin moment": 0.0}, "vCPU_hours": 4.0, "longest_run": "Our DFT code, HSEsol relaxation (16 atoms, 45 k-points, 4 steps): 5.4 min on 16 vCPUs (Intel Xeon)"}, {"method": "PBE0", "program": "our DFT code", "values": {"magnetic order": "none", "net spin moment": 0.0}, "vCPU_hours": 3.8, "longest_run": "Our DFT code, PBE0 relaxation (16 atoms, 45 k-points, 5 steps): 5.0 min on 16 vCPUs (AMD EPYC)"}, {"method": "r²SCAN0", "program": "our DFT code", "values": {"magnetic order": "none", "net spin moment": 0.0}, "vCPU_hours": 4.5, "longest_run": "Our DFT code, r²SCAN0 relaxation (16 atoms, 45 k-points, 6 steps): 7.3 min on 16 vCPUs (AMD EPYC)"}, {"method": "r²SCANh", "program": "our DFT code", "values": {"magnetic order": "none", "net spin moment": 0.0}, "vCPU_hours": 3.7, "longest_run": "Our DFT code, r²SCANh relaxation (16 atoms, 45 k-points, 4 steps): 4.3 min on 16 vCPUs (AMD EPYC)"}]}, "without_a_value": [{"methods": ["r²SCAN-L in VASP"], "why": "Our set-up doesn't run it."}, {"methods": ["OFR2 in VASP"], "why": "Our set-up doesn't run it."}]}